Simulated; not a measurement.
{"formula": "CaCuZn", "space_group": "Pmma", "property": "electric field gradients and quadrupole couplings", "method": {"name": "r²SCAN", "program": "dft", "known_error": "In our tests on 74 crystals, 83 quadrupole couplings of various elements lay typically 10% from the measured ones, and within 25% four times in five, though small ones can be far off."}, "notes": ["The gradients are for atoms at rest. Vzz is the tensor's principal value of largest size. A coupling is the size of eQVzz/h, for the isotope's tabulated quadrupole moment Q (Stone, IAEA, INDC(NDS)-0833, 2021)."], "caution": "Some of these results are doubtful; see the notes after them.", "values": {"sites": {"Ca": {"Vzz_1e21_V_per_m2": -1.36, "asymmetry": 0.24, "isotope": "43Ca", "quadrupole_coupling_size_MHz": 1.34, "highest_NQR_line_MHz": 0.285}, "Cu": {"Vzz_1e21_V_per_m2": 4.01, "asymmetry": 0.2, "Vzz_axis": "along b", "isotope": "63Cu", "quadrupole_coupling_size_MHz": 21.3, "highest_NQR_line_MHz": 10.7}, "Zn": {"Vzz_1e21_V_per_m2": 5.66, "asymmetry": 0.17, "isotope": "67Zn", "quadrupole_coupling_size_MHz": 16.7, "highest_NQR_line_MHz": 4.98}}}, "structure": {"cell": {"a": 4.275, "b": 3.893, "c": 7.411}, "sites": [["Ca", "2e", 0.25, 0, 0.2339], ["Cu", "2f", 0.25, 0.5, 0.9188], ["Zn", "2f", 0.25, 0.5, 0.5881]], "relaxed_in": "r²SCAN", "starting_structure": "a calculated one from the Alexandria database"}, "ground_state": {"method": "r²SCAN", "program": "dft", "energy_above_hull_meV_per_atom": 45, "magnetic_order": "none"}, "notes_on_the_results": {"notes": ["By Löwdin's projections, Cu's d orbitals hold 9.80 electrons, and dxy + dx²−y² − (dxz + dyz)/2 − dz² is −0.02, with z along the axis of Vzz. These counts move charge from anions to cations, so they compare only between sites with like neighbours, and to about 0.03 electron. A positive imbalance makes Vzz more positive, but uneven p orbitals, which aren't counted, often outweigh it.", "At Ca and Zn, a coarser mesh of k-points may change the gradient by up to a quarter, or by 0.04 × 10²¹ V/m² where it is small.", "The remaining notes are on the crystal's structure and ground state.", "Another structure of this formula, one built by analogy with a form of CaAgZn, in space group C2/m, lies 27 meV per atom below the crystal."]}, "run_times": {"this_property": ["r²SCAN single point with electric field gradients (6 atoms, 3,120 k-points): 32 s on 16 vCPUs (Intel Xeon).", "r²SCAN single point with electric field gradients (6 atoms, 1,512 k-points): 51 s on 4 vCPUs (Intel Xeon).", "r²SCAN single point (6 atoms, 720 k-points): 42 s on 4 vCPUs (Intel Xeon).", "Together these used 15 vCPU-minutes."]}}